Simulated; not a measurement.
{"formula": "WO3", "space_group": "P4/ncc", "property": "refractive index and optical absorption", "method": {"name": "r²SCAN by independent particles, moved to HSE06's gap, without excitons, local fields, phonons or spin–orbit coupling", "program": "dft", "known_error": "In our tests on 54 crystals with direct gaps over 1.2 eV, it missed the refractive index measured below the gap by 3% on average, while Abbe numbers were about a quarter too high, and absorption near the edge was often only half the measured."}, "notes": ["If p, d or f levels of W form a band edge, spin–orbit coupling mixes them, which can brighten a weak or forbidden transition, though not one that parity forbids, and can shrink the spread between polarisations.", "The onsets share the error of HSE06's gap. In our tests on 25 oxides of early transition metals to which it gave 2 to 4 eV, HSE06 missed the measured gap, mostly an edge of absorption, by 0.4 eV on average, and was usually too wide.", "The remaining notes are on the crystal's structure and ground state.", "The gap in r²SCAN is typically 20 to 30% too narrow, by our tests."], "caution": "The crystal's structure or ground state is in some doubt; see the notes after the results.", "structure": {"origin_choice": 2, "cell": {"a": 5.221, "c": 7.946}, "sites": [["W", "4c", 0.25, 0.25, 0.2141], ["O", "4c", 0.25, 0.25, 0.4952], ["O", "8f", 0.0442, 0.9558, 0.25]], "relaxed_in": "r²SCAN", "starting_structure": "a calculated one from the Materials Project"}, "values": {"refractive_index_at_long_wavelengths": 2.35, "electronic_permittivity": 5.52, "refractive_index_at_589_nm": 2.52, "refractive_index_at_589_nm_by_polarisation": {"across c": 2.63, "along c": 2.29}, "birefringence_at_long_wavelengths": 0.214, "birefringence_at_589_nm": 0.343, "abbe_number": null, "onset_of_direct_absorption_at_1_per_μm_eV": 2.73, "onset_above_band_gap_eV": 0.36, "onset_of_direct_absorption_at_10_per_μm_eV": 3.01, "direct_absorption_at_589_nm_per_μm": 0, "efficiency_of_an_ideal_solar_cell_0.5_μm_thick_by_direct_absorption_percent": 9.9}, "measured": ["Measured on WO3 (P21/c): electronic permittivity 5 (300 K).", "Measured on WO3 (P21/c): refractive index 2.3.", "Measured on WO3 (P21/c): refractive index 2.5 (single crystal, 298 K, mean of principal indices, modified Chaulnes method).", "Measured on WO3 (P21/c): size of the birefringence 0.42 (single crystal, 298 K, maximum birefringence, modified Chaulnes method)."], "ground_state": {"method": "r²SCAN", "program": "dft", "energy_above_hull_meV_per_atom": 5, "magnetic_order": "none"}, "notes_on_the_results": {"notes": ["Every transition is moved up by 0.84 eV, which makes the least direct gap 2.37 eV, as in HSE06. That is also its band gap.", "The transition across r²SCAN's least direct gap, at Γ, is weak: its Kane energy 2|p|²/m is 0.19 eV, as a mean over polarisations (0.29 across c and 0.00 along c). Several states lie at each end, and the Kane energy is summed over those at one end. The first transition at that point whose mean Kane energy is 1 eV or more lies 0.64 eV higher.", "Direct absorption that is under 1 per μm, but can still matter in a thick piece, begins at the least direct gap of 2.37 eV.", "Some polarisation reaches 1 per μm at 2.53 eV, and at 3.80 eV all of them do, a spread of 1.27 eV. By axis, it is first reached at 2.53 eV across c and 3.80 eV along c.", "Up to 9 eV, the mean ε₂, smoothed, has peaks of 3.1 at 3.2 eV, 7.8 at 5.3 eV and 7.5 at 6.1 eV.", "The mean index rises by 0.1810 from 656 to 486 nm, for an Abbe number of 8.4, which doesn't count, since the crystal absorbs at or near those wavelengths.", "Sunlight (AM1.5G) offers 7.8 mA/cm² above the band gap of 2.37 eV, of which a film 500 nm thick on a mirror, with no reflection at its front, absorbs 5.2. With only the radiative loss of a perfect absorber with that gap, a film's efficiency would be 9.9%.", "The remaining notes are on the crystal's structure and ground state.", "The crystal lies 5 meV per atom above another structure of this formula, a measured one (COD 2106293) in space group P-1."]}, "run_times": {"this_property": ["HSE06 single point with band energies (16 atoms, 75 k-points, bands at 1 k-point): 27 s on 16 vCPUs (AMD EPYC).", "r²SCAN single point with independent-particle optics, 2 runs (16 atoms, 72 k-points): 17 s (1 k-point for the optics, 43 empty bands) and 96 s (68 empty bands) on 4 vCPUs.", "Together these used 15 vCPU-minutes."]}}